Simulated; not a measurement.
{"formula": "Sr2MnBr6", "space_group": "P2_1/c", "property": "relaxed structure and formation energy", "method": {"name": "r²SCAN+U+rVV10 (U = 1.7 eV on Mn)", "program": "dft", "known_error": "On oxides and halides with a U in our tests, it missed measured formation enthalpies by 0.03 eV per atom and volumes by 2% on average. Its competing phases and elements may have used any of our builds. Put on one zero, their energies agreed within 0.13 meV per atom in nine of ten, but about one magnetic run in fifty ended in another state."}, "notes": ["A learned potential took the relaxation's first steps, and DFT finished it. No distortion of lower symmetry was looked for, except any that an order of spins or orbitals brings, so the crystal may be unstable against one.", "The hull is built from a list of measured and predicted phases of these elements, in the same method. Most of those were relaxed by a learned potential and then loosely by DFT, which in a few left the potential's cell as it was.", "The energies of the metals with a U, and of O₂, F₂ and Cl₂, each have a shift that is fitted to measured formation enthalpies.", "A label such as Br1 counts that element's sites, in the structure's order.", "Our list of phases has no other structure of this formula, so none was compared.", "In our tests on five chlorides and bromides, the gap in r²SCAN with a U was up to 1.5 eV too narrow.", "r²SCAN+U+rVV10 can choose the wrong magnetic order, or give one to a crystal that really has none."], "values": {"formation_energy_eV_per_atom": -2.037, "energy_above_hull_meV_per_atom": 0, "band_gap_eV": 4.05, "gap_is_direct": false, "least_direct_gap_eV": 4.08, "density_g_per_cm3": 4.44, "volume_Å3_per_atom": 29.49, "magnetic_order": "antiferromagnetic", "kind_of_order_is_decided_in_this_method": true, "net_moment_μB_per_formula_unit": 0.0, "dimensions_of_bonding": 3, "is_polar": false, "nearest_neighbours_Å": {"Mn–Br": 2.64, "Sr–Br": 3.05}, "neighbours": {"Sr": "8 Br at 3.05 to 3.41 Å", "Mn": "6 Br (2 at 2.64, 2 at 2.69 and 2 at 2.73 Å) [MnBr₆ octahedron, angles 87 to 93°]", "Br1": "1 Mn at 2.64 Å and 2 Sr at 3.05 and 3.08 Å", "Br2": "1 Mn at 2.73 Å and 3 Sr (1 at 3.14, 1 at 3.23 and 1 at 3.38 Å)", "Br3": "1 Mn at 2.69 Å and 3 Sr (1 at 3.08, 1 at 3.18 and 1 at 3.41 Å)"}, "shortest_distances_of_other_pairs_Å": {"Sr–Mn": 3.93}, "lowest_mixture_of_other_formulas": [{"formula": "SrBr2", "space_group": "P4/n", "share_of_atoms": 0.667, "formation_energy_eV_per_atom": -2.424, "structure_is_from": "the Materials Project"}, {"formula": "MnBr2", "space_group": "P-3m1", "share_of_atoms": 0.333, "formation_energy_eV_per_atom": -1.259, "structure_is_from": "the Materials Project"}], "energy_above_that_mixture_meV_per_atom": -1}, "structure": {"cell": {"a": 6.834, "b": 7.881, "c": 11.893, "beta": 124.05}, "sites": [["Sr", "4e", 0.2878, 0.1105, 0.7466], ["Mn", "2a", 0, 0, 0], ["Br", "4e", 0.1347, 0.0288, 0.2549], ["Br", "4e", 0.2187, 0.6925, 0.0566], ["Br", "4e", 0.3862, 0.1714, 0.0583]], "relaxed_in": "r²SCAN+U+rVV10 (U = 1.7 eV on Mn)", "before_relaxation": {"source": "a calculated one from the Alexandria database", "space_group": "P2_1/c", "cell": {"a": 7.026, "b": 7.947, "c": 12.209, "beta": 124.33}, "sites": [["Sr", "4e", 0.2846, 0.1096, 0.7457], ["Mn", "2a", 0, 0, 0], ["Br", "4e", 0.1231, 0.0315, 0.2483], ["Br", "4e", 0.2214, 0.6945, 0.059], ["Br", "4e", 0.3794, 0.1673, 0.0612]]}}, "notes_on_the_results": {"notes": ["The lowest orders that were compared lie within 1 meV per magnetic atom of each other, so in this method the crystal would order only below about 10 K, if at all, unless other pairs of spins couple more strongly.", "Through its 8 Br, Sr shares a face with 1 Mn, edges with 4 Sr and 2 Mn, and corners with 6 Sr and 1 Mn. Through its 6 Br, Mn shares faces with 2 Sr, edges with 4 Sr, and corners with 2 Sr.", "The formation energy is relative to fcc Sr (ferromagnetic in r²SCAN+rVV10, unlike the real metal; the moments lower that metal by about 8 meV per Sr atom), Mn's fitted energy and solid Br₂.", "The relaxed crystal is itself among the listed phases, one from Alexandria.", "Occupations of the d shells' natural orbitals, out of 1 for each spin, with U = 1.7 eV on Mn: Mn, majority 1.00 × 5 and minority 0.11, 0.10, 0.03, 0.02 × 2.", "The band gap is indirect, from the zone-boundary point k = (0.5, 0, −0.5) to the zone-boundary point k = (0.5, 0, 0). The least direct gap lies at the zone-boundary point k = (0.5, 0, −0.5). Here k is in the reciprocal axes of the conventional cell."]}, "run_times": {"relaxation_and_ground_state": ["The learned potential PET-OMat, first guess at the structure, which DFT may not use (18 atoms): 5 s on 4 vCPUs (AMD EPYC).", "r²SCAN+U+rVV10 single point, 10 runs (spin-polarised): from 7 s (18 atoms, 12 k-points, light settings) to 17 s (18 atoms, 72 k-points) on 16 vCPUs, summing to 99 s.", "r²SCAN+U+rVV10 single point, 2 runs (18 atoms, spin-polarised, light settings): 16 s (16 k-points) and 17 s (12 k-points) on 4 vCPUs.", "r²SCAN+U+rVV10 relaxation (18 atoms, 24 k-points, spin-polarised, 5 steps): 26 s on 16 vCPUs (Intel Xeon).", "r²SCAN+U+rVV10 single point with band energies, 3 runs (18 atoms, 72 k-points, spin-polarised): from 19 s (bands at 34 k-points) to 54 s (bands at 68 k-points) on 16 vCPUs, summing to 2.0 min.", "Together these used 68 vCPU-minutes."]}}